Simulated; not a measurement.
{"formula": "Ni2RhIr", "space_group": "Pmm2", "property": "magnetic ground state among collinear orders", "method": {"name": "r²SCAN", "program": "dft", "known_error": "On metals of V to Ni other than oxides and halides in our tests, it told rightly whether a magnet has a net moment or is an antiferromagnet in 82 of 96, made strong magnets' net moments 14% too large on average, and gave moments to 13 of 22 that have no magnetic order. Its competing phases and elements may have used any of our builds. Put on one zero, their energies agreed within 0.13 meV per atom in nine of ten, but about one magnetic run in fifty ended in another state."}, "notes": ["The moments are spins alone, and a site's is that within a sphere whose radius is about 0.4 of its atom's shortest bond.", "A label such as Ni1 counts that element's sites, in the structure's order.", "The values with spin–orbit coupling rest on a further run, with no atom moved and the spins started along c. All the others leave it out.", "Plain r²SCAN's moments in the antiferromagnetic metals that we tested were about right where the measured ones are large, but 1 to 2 μB too high where those are about 2 μB or less. Plain r²SCAN also gives moments, small or large, to many metals that have no magnetic order."], "caution": "Some of these results are doubtful; see the notes after them.", "values": {"magnetic_order": "antiferromagnetic", "kind_of_order_is_decided_in_this_method": true, "net_moment_μB_per_formula_unit": 0.0, "site_moments_μB": {"Ni1": [0.57, -0.57], "Ni2": [0.72, -0.72], "Rh": [0.27, -0.27], "Ir": [0.16, -0.16]}, "with_spin_orbit": {"sizes_of_spin_moments_μB": {"Ni": {"from": 0.54, "to": 0.69}, "Rh": 0.25, "Ir": 0.15}}, "without_it_on_the_same_k_points": {"sizes_of_spin_moments_μB": {"Ni": {"from": 0.57, "to": 0.72}, "Rh": 0.26, "Ir": 0.17}}, "list_of_orders": [{"order": "the ground state's order (spins opposed in none of the Ni1–Ni2 pairs at 2.57 Å, all of the Ir–Rh pairs at 2.63 Å, none of the Ni2–Ni2 pairs at 2.64 Å and all of the Ni1–Ni1 pairs at 5.15 Å)", "energy_meV_per_magnetic_atom": -3.2}, {"order": "parallel spins (0.4 μB on Rh and 0.3 μB on Ir)", "energy_meV_per_magnetic_atom": 0}, {"order": "spins opposed in half of the Ni1–Ni2 pairs at 2.57 Å, none of the Ni2–Ni2 pairs at 2.64 Å and all of the Ni1–Ni1 pairs at 5.15 Å (0.5 μB on Ni, no moment on Rh and no moment on Ir)", "energy_meV_per_magnetic_atom": 7.8}]}, "structure": {"cell": {"a": 2.645, "b": 3.669, "c": 5.118}, "sites": [["Ni", "1a", 0, 0, 0], ["Ni", "1d", 0.5, 0.5, 0.2398], ["Rh", "1a", 0, 0, 0.4914], ["Ir", "1d", 0.5, 0.5, 0.7534]], "relaxed_in": "r²SCAN", "starting_structure": "a calculated one from the Alexandria database"}, "ground_state": {"method": "r²SCAN", "program": "dft", "energy_above_hull_meV_per_atom": 52}, "notes_on_the_results": {"notes": ["By their coarse meshes of k-points, the list's energies can be several meV off.", "Spins are parallel out to 3.67 Å, and opposed in all of the Ni1–Ni2 pairs at 4.50 Å and in none of the Ni1–Ni1 pairs at 4.52 Å. The spins form (001) layers 1.2 to 3.9 Å apart, two up and two down.", "This is the lowest state found from 33 collinear starts. The list's distances and energies, per Ni, are from rougher runs with fewer k-points, on the structure relaxed from parallel spins. With the two compared states relaxed and with the full k-points, this state lies 7.0 meV per Ni below parallel spins. The list leaves out further states, from +12.4 up."]}}